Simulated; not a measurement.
{"formula": "Bi2MgSnO6", "space_group": "P2_1/c", "property": "relaxed structure and formation energy", "method": {"name": "r²SCAN", "program": "dft", "known_error": "On oxides and halides in our tests, it missed measured formation enthalpies by 0.07 eV per atom and volumes by 1% on average. Its competing phases and elements may have used any of our builds. Put on one zero, their energies agreed within 0.13 meV per atom in nine of ten, but about one magnetic run in fifty ended in another state."}, "notes": ["A learned potential took the relaxation's first steps, and DFT finished it. No distortion of lower symmetry was looked for, except any that an order of spins or orbitals brings, so the crystal may be unstable against one.", "The values with spin–orbit coupling rest on a further run, with no atom moved. All the others leave it out. In our tests on four compounds of Pb, formation energies lay 0.12 eV per atom below measured enthalpies on average without the coupling, and 0.03 below with it.", "The hull is built from a list of measured and predicted phases of these elements, in the same method. Most of those were relaxed by a learned potential and then loosely by DFT, which in a few left the potential's cell as it was.", "Without spin–orbit coupling, which lowers free atoms of Tl, Pb, Bi and Po, the cohesive energy is too high.", "A label such as O1 counts that element's sites, in the structure's order.", "Our list of phases has no other structure of this formula, so none was compared.", "With spin–orbit coupling a gap in r²SCAN is usually too narrow, so it needn't be nearer the real one than the gap without."], "structure": {"cell": {"a": 5.509, "b": 5.831, "c": 9.649, "beta": 124.54}, "sites": [["Bi", "4e", 0.2411, 0.0447, 0.7501], ["Mg", "2a", 0, 0, 0], ["Sn", "2d", 0.5, 0, 0.5], ["O", "4e", 0.1373, 0.1877, 0.4504], ["O", "4e", 0.2681, 0.6962, 0.4483], ["O", "4e", 0.3621, 0.0341, 0.2512]], "relaxed_in": "r²SCAN", "before_relaxation": {"source": "a calculated one from the Alexandria database", "space_group": "P2_1/c", "cell": {"a": 5.57, "b": 5.895, "c": 9.741, "beta": 124.63}, "sites": [["Bi", "4e", 0.2401, 0.0498, 0.7498], ["Mg", "2a", 0, 0, 0], ["Sn", "2d", 0.5, 0, 0.5], ["O", "4e", 0.1366, 0.1882, 0.4495], ["O", "4e", 0.2654, 0.6956, 0.4471], ["O", "4e", 0.3623, 0.0377, 0.2505]]}}, "values": {"formation_energy_eV_per_atom": -1.773, "energy_above_hull_meV_per_atom": 41, "cohesive_energy_eV_per_atom": 4.43, "band_gap_eV": 3.38, "gap_is_direct": false, "least_direct_gap_eV": 3.52, "density_g_per_cm3": 8.55, "volume_Å3_per_atom": 12.77, "magnetic_order": "none", "formation_energy_with_spin_orbit_eV_per_atom": -1.674, "band_gap_with_spin_orbit_eV": 2.85, "least_direct_gap_with_spin_orbit_eV": 2.99, "dimensions_of_bonding": 3, "is_polar": false, "nearest_neighbours_Å": {"Sn–O": 2.07, "Mg–O": 2.1, "Bi–O": 2.24}, "neighbours": {"Bi": "8 O at 2.24 to 2.78 Å", "Mg": "6 O (2 at 2.10, 2 at 2.13 and 2 at 2.14 Å) [MgO₆ octahedron]", "Sn": "6 O (2 at 2.07 and 4 at 2.08 Å) [SnO₆ octahedron]", "O1": "1 Sn at 2.08 Å, 1 Mg at 2.13 Å and 3 Bi (1 at 2.31, 1 at 2.74 and 1 at 2.78 Å)", "O2": "1 Sn at 2.07 Å, 1 Mg at 2.14 Å and 3 Bi (1 at 2.31, 1 at 2.76 and 1 at 2.78 Å)", "O3": "1 Sn at 2.08 Å, 1 Mg at 2.10 Å and 2 Bi at 2.24 and 2.54 Å"}, "shortest_distances_of_other_pairs_Å": {"Bi–Sn": 3.32, "Bi–Mg": 3.32, "Bi–Bi": 3.94, "Mg–Sn": 3.97}, "lowest_mixture_of_other_formulas": [{"formula": "Bi2Sn2O7", "space_group": "Cc", "share_of_atoms": 0.55, "formation_energy_eV_per_atom": -1.634, "structure_is_from": "OQMD"}, {"formula": "Bi2O3", "space_group": "P2_1/c", "share_of_atoms": 0.25, "formation_energy_eV_per_atom": -1.284, "structure_is_from": "the Materials Project"}, {"formula": "MgO", "space_group": "Fm-3m", "share_of_atoms": 0.2, "formation_energy_eV_per_atom": -2.973, "structure_is_from": "the Materials Project"}], "energy_above_that_mixture_meV_per_atom": 41}, "notes_on_the_results": {"notes": ["Through its 8 O, Bi shares faces with 1 Mg and 1 Sn, edges with 4 Bi, 2 Mg and 2 Sn, and corners with 6 Bi, 1 Mg and 1 Sn. Through its 6 O, Mg shares faces with 2 Bi, edges with 4 Bi, and corners with 2 Bi and 6 Sn. Through its 6 O, Sn shares faces with 2 Bi, edges with 4 Bi, and corners with 2 Bi and 6 Mg.", "The formation energy is relative to rhombohedral Bi, hcp Mg, grey Sn and O₂ molecules.", "No moments survive from a start with parallel spins.", "The band gap is indirect, from a point near k = (0.07, 0.43, −0.07) to a point near k = (0.3, 0.01, 0.02). The least direct gap lies at a point near k = (0.3, 0.01, 0.02). Here k is in the reciprocal axes of the conventional cell.", "Without spin–orbit coupling, a wide gap in r²SCAN of an oxide of Bi is typically within about 10% of the measured edge of absorption."]}, "run_times": {"relaxation_and_ground_state": ["The learned potential PET-MAD, first guess at the structure, which DFT may not use (20 atoms): 12 s on 4 vCPUs (AMD EPYC).", "r²SCAN single point, 2 runs (20 atoms): 10 s (24 k-points) and 18 s (36 k-points, spin-polarised) on 4 vCPUs (AMD EPYC).", "r²SCAN single point (20 atoms, 150 k-points): 11 s on 16 vCPUs (AMD EPYC).", "r²SCAN relaxation (20 atoms, 36 k-points, 7 steps): 8 s on 16 vCPUs (AMD EPYC).", "r²SCAN single point with band energies, 3 runs (20 atoms, 36 k-points): from 7 s (bands at 39 k-points) to 10 s (bands at 97 k-points) on 16 vCPUs (AMD EPYC), summing to 25 s.", "r²SCAN+SOC single point with band energies, 2 runs (20 atoms, 24 k-points): 10 s (with a search for the band edges over many further k-points) and 18 s (bands at 16 k-points) on 16 vCPUs (AMD EPYC).", "Together these used 22 vCPU-minutes."]}}